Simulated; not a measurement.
{"material": "amorphous SiO₂/largely crystalline HfO₂ with an oxide layer of 75% Sn and 25% W", "family": "dipole layers between amorphous silica and largely crystalline hafnia", "design": {"dopant": "Sn", "codopant": "W", "share": 25}, "added_cations_1e14_per_cm2": {"Sn": 5.44, "W": 1.81}, "method": "Learned potentials made this structure. NEP89 quenched the two films, and PET-MAD relaxed them, and then, with every mass set to 25 u, melted the middle of the stack at 5000 K, held it at 3200 K for 4.5 ps, cooled it to 1400 K in 9 ps and then to 100 K, and relaxed it. r²SCAN at 500 eV (PAW, Γ point, dipole correction) then relaxed it for up to 12 steps, towards 0.12 eV/Å. Atoms tagged 0 stayed where the potentials put them, and those tagged 2 moved as one body. The undoped stacks' and crystalline oxides' values were calculated beforehand in the DFT code, with the same PAW files. A threshold shift is the vacuum step of a blank, which is the same stack with a layer of HfO₂, less this stack's.", "check_against_measurements": "This method missed its check: for six elements, differences between mean shifts were 0.32 V off, where 0.25 was allowed and predicting no change gives 0.44. That supports a large change's direction, and not its size. The other quantities are unchecked. No measured shift was compared for Sn. No measured shift was compared for W.", "limits": "There is no silicon channel, gate metal or fixed charge, and the layer was put at the interface by hand. The potentials have no explicit long-range electrostatics. PET-MAD's energies favour large dipoles more than r²SCAN's do, so it probably exaggerates differences between layers. The slab's free faces can set its gap. The melt's height is fixed by an assumed volume for each oxide, which the added thickness mostly repeats.", "note": "This is one small glass. Its step scatters from glass to glass by 0.6 to 1.2 V, depending on the layer, so only the mean of many is a prediction. A state's shares are as the DFT code divides it among the atoms, and another division would give other shares.", "zero_of_the_shifts": "The blank only adds HfO₂ to HfO₂, which should shift nothing, yet its vacuum step lies 0.26 ± 0.05 V from that of the stack with no layer, for an unknown cause. So the zero of these shifts is unsure by about that much, and those from the blank were mostly more negative than the measured ones. This layer's mean shift is negative from the blank and positive from the stack with no layer, so the calculation doesn't show which way it moves a threshold.", "threshold_shift_of_all_cells_V": {"mean": -0.111, "standard_error": 0.076, "cells": 116, "mean_from_the_stack_with_no_layer": 0.153}, "r2SCAN": {"vacuum_step_hafnia_less_silica_eV": -1.921, "slab_gap_eV": 2.847, "highest_filled_state_shares": {"Si": 0.02, "O": 0.95, "Hf": 0.01, "Sn": 0.01, "W": 0.01}, "lowest_empty_state_shares": {"Si": 0.01, "O": 0.58, "Hf": 0.05, "Sn": 0.31, "W": 0.05}, "threshold_shift_V": 0.517, "largest_force_left_eV_per_angstrom": 0.141, "dopants": {"Sn": {"effective_coordination_number": 4.53, "oxygen_bond_angstrom": 2.005, "share_of_its_oxygens_on_Si": 0.25, "share_of_its_oxygens_on_Hf": 0.58}, "W": {"effective_coordination_number": 4.12, "oxygen_bond_angstrom": 1.807, "share_of_its_oxygens_on_Si": 0.0, "share_of_its_oxygens_on_Hf": 0.5}}, "Si_O_Si_bridges": 45, "oxygens_on_one_Si": 6, "O_O_bonds": 0}, "structure_from_the_learned_potentials": {"cell_angstrom": [10.5, 10.5, 30.0], "elements": "Si O Si O O Si Si O Si O O O O Si O Si O O O O Si O Si O O Si Si Si O O O O Si O O Si O O O Si O O O Si O Si O O O O O O O Si Si O O O O O O O Si Si Si O Si O O Si O O O Hf O O O Hf Hf O Hf O O O O O O O O O O Hf O O O Hf O O O Hf O O O O O Hf O O O Hf O Hf O Hf Hf O Hf O O O O O Hf Hf O Hf Hf O O O Hf O Hf Hf O O Hf O O O Hf O Hf Hf Sn Sn Sn O O O W O Sn O O O O O O O W O O O Sn O O O Sn O", "tags": "00001100011011111111101000011110101011010100110101001100111000000000110012211121221212212221111111212211222122122122121112221111221221122122211111111111111111111111111111", "positions_angstrom": [[4.75, 7.036, 8.835], [2.42, 5.132, 6.089], [0.911, 1.338, 6.354], [9.968, 1.146, 5.585], [8.87, 3.261, 10.811], [7.308, 5.612, 9.473], [4.015, 5.354, 6.467], [6.361, 6.863, 9.045], [9.177, 10.267, 6.018], [10.282, 8.018, 10.112], [8.357, 0.531, 12.275], [8.077, 5.046, 8.188], [9.902, 4.189, 13.118], [4.385, 0.653, 11.361], [6.564, 4.294, 10.092], [0.226, 8.15, 11.693], [3.144, 4.424, 10.617], [7.226, 8.128, 12.17], [4.639, 0.719, 9.731], [2.134, 8.842, 9.458], [1.81, 4.68, 9.667], [4.184, 5.686, 8.076], [2.945, 8.496, 10.819], [8.884, 2.545, 8.3], [4.571, 6.675, 5.679], [6.017, 2.934, 6.442], [1.333, 4.062, 6.683], [7.305, 2.962, 10.717], [9.511, 7.278, 16.094], [4.525, 5.901, 15.313], [3.374, 9.879, 11.522], [9.097, 10.41, 7.658], [10.191, 3.39, 11.728], [2.568, 8.235, 5.698], [3.788, 2.132, 11.798], [8.727, 3.839, 7.327], [0.13, 9.707, 12.109], [7.003, 1.579, 9.933], [7.56, 3.459, 6.237], [8.149, 6.826, 12.065], [10.188, 4.301, 6.689], [6.824, 2.968, 12.257], [1.618, 2.688, 5.848], [0.97, 7.788, 9.051], [1.507, 6.235, 9.248], [9.829, 0.54, 11.655], [4.386, 8.223, 7.775], [0.165, 1.876, 12.105], [6.209, 0.022, 7.694], [9.773, 0.621, 10.034], [0.701, 8.116, 7.516], [10.209, 9.089, 5.498], [0.675, 4.167, 10.708], [3.583, 3.73, 12.045], [6.171, 10.5, 6.064], [0.667, 1.459, 7.954], [8.301, 6.23, 10.569], [4.885, 4.522, 12.703], [4.126, 7.469, 10.297], [5.818, 1.536, 5.602], [7.659, 10.104, 5.488], [1.819, 3.884, 8.204], [4.148, 8.184, 6.152], [5.887, 1.155, 8.804], [1.2, 8.951, 6.212], [4.926, 4.071, 6.049], [9.696, 1.158, 8.544], [5.078, 9.391, 5.563], [9.69, 7.202, 12.522], [6.443, 4.303, 13.093], [1.77, 10.483, 6.224], [5.759, 2.565, 8.013], [3.846, 2.462, 18.84], [4.256, 2.498, 24.088], [0.256, 9.501, 22.499], [1.408, 4.266, 20.833], [4.198, 8.058, 17.141], [5.212, 9.573, 20.417], [6.922, 7.747, 22.985], [1.389, 9.656, 18.954], [4.258, 5.996, 24.087], [3.113, 0.748, 24.51], [6.429, 2.329, 18.759], [5.555, 7.746, 24.457], [4.949, 0.877, 16.586], [0.258, 6.0, 22.499], [5.506, 9.5, 22.501], [6.69, 4.054, 20.78], [0.303, 4.247, 24.454], [8.032, 2.497, 22.696], [8.034, 5.998, 22.694], [5.677, 9.496, 16.725], [6.648, 7.953, 20.839], [8.989, 9.427, 18.884], [4.055, 4.254, 20.585], [2.516, 4.143, 19.077], [1.318, 2.416, 18.922], [6.398, 6.045, 19.123], [8.362, 4.248, 24.507], [10.475, 5.972, 20.302], [5.503, 2.499, 22.501], [3.114, 7.748, 24.509], [1.347, 0.775, 20.936], [4.07, 7.807, 20.397], [0.253, 2.496, 22.496], [9.508, 2.496, 24.084], [3.112, 4.248, 24.512], [6.445, 9.625, 18.804], [5.554, 4.247, 24.457], [9.51, 9.497, 24.088], [8.916, 2.517, 18.824], [9.507, 5.996, 24.084], [0.306, 0.749, 24.456], [2.562, 0.797, 19.376], [1.671, 4.248, 22.983], [2.784, 9.499, 22.697], [10.452, 9.382, 20.353], [5.506, 5.997, 22.5], [9.324, 7.639, 20.58], [9.211, 1.933, 14.989], [6.651, 0.766, 20.824], [8.364, 0.75, 24.512], [4.258, 9.498, 24.086], [6.921, 0.748, 22.986], [6.156, 4.38, 17.314], [7.764, 7.781, 19.1], [7.777, 4.234, 19.055], [8.987, 6.065, 18.589], [2.781, 2.499, 22.698], [2.785, 5.997, 22.697], [5.246, 2.487, 20.455], [5.554, 0.749, 24.458], [1.67, 0.747, 22.982], [2.749, 8.055, 18.723], [0.136, 10.484, 16.518], [8.033, 9.498, 22.703], [1.673, 7.748, 22.983], [7.749, 0.34, 16.969], [8.364, 7.745, 24.511], [0.305, 7.749, 24.455], [6.92, 4.248, 22.983], [9.293, 4.304, 20.531], [7.912, 0.71, 19.129], [10.387, 2.522, 20.365], [7.059, 9.809, 13.163], [8.861, 3.862, 14.74], [4.971, 6.03, 20.495], [6.875, 3.88, 14.619], [1.21, 5.545, 15.566], [9.388, 0.727, 20.563], [0.033, 6.151, 16.861], [3.853, 9.813, 18.835], [5.059, 2.705, 17.15], [6.096, 9.42, 14.848], [5.633, 0.32, 12.276], [4.064, 0.819, 20.808], [0.85, 5.167, 18.557], [1.828, 7.754, 11.804], [8.771, 9.625, 14.506], [7.41, 5.611, 12.896], [9.134, 0.308, 15.768], [6.786, 7.653, 17.173], [1.387, 7.603, 20.592], [3.292, 3.638, 16.639], [2.964, 4.785, 15.031], [2.525, 3.98, 13.292], [9.402, 4.543, 16.469], [1.206, 7.394, 17.568], [5.281, 6.267, 17.136], [3.666, 5.91, 18.595]]}, "structure_after_r2SCAN": {"cell_angstrom": [10.5, 10.5, 30.0], "elements": "Si O Si O O Si Si O Si O O O O Si O Si O O O O Si O Si O O Si Si Si O O O O Si O O Si O O O Si O O O Si O Si O O O O O O O Si Si O O O O O O O Si Si Si O Si O O Si O O O Hf O O O Hf Hf O Hf O O O O O O O O O O Hf O O O Hf O O O Hf O O O O O Hf O O O Hf O Hf O Hf Hf O Hf O O O O O Hf Hf O Hf Hf O O O Hf O Hf Hf O O Hf O O O Hf O Hf Hf Sn Sn Sn O O O W O Sn O O O O O O O W O O O Sn O O O Sn O", "tags": "00001100011011111111101000011110101011010100110101001100111000000000110012211121221212212221111111212211222122122122121112221111221221122122211111111111111111111111111111", "positions_angstrom": [[4.75, 7.036, 8.835], [2.42, 5.132, 6.089], [0.911, 1.338, 6.354], [9.968, 1.146, 5.585], [8.884, 3.256, 10.775], [7.294, 5.598, 9.473], [4.015, 5.354, 6.467], [6.361, 6.863, 9.045], [9.177, 10.267, 6.018], [10.276, 8.0, 10.115], [8.363, 0.59, 12.158], [8.077, 5.046, 8.188], [9.899, 4.329, 13.005], [4.376, 0.634, 11.306], [6.552, 4.277, 10.093], [0.219, 8.157, 11.691], [3.182, 4.419, 10.52], [7.206, 8.077, 12.222], [4.613, 0.704, 9.684], [2.12, 8.85, 9.476], [1.822, 4.694, 9.629], [4.184, 5.686, 8.076], [2.938, 8.484, 10.822], [8.884, 2.545, 8.3], [4.571, 6.675, 5.679], [6.017, 2.934, 6.442], [1.333, 4.062, 6.683], [7.32, 2.952, 10.704], [9.502, 7.473, 15.553], [4.381, 6.148, 14.816], [3.379, 9.861, 11.525], [9.097, 10.41, 7.658], [10.203, 3.427, 11.686], [2.568, 8.235, 5.698], [3.78, 2.109, 11.74], [8.727, 3.839, 7.327], [0.133, 9.721, 12.099], [6.996, 1.572, 9.932], [7.56, 3.459, 6.237], [8.151, 6.796, 12.112], [10.188, 4.301, 6.689], [6.871, 2.966, 12.262], [1.618, 2.688, 5.848], [0.97, 7.788, 9.051], [1.525, 6.25, 9.234], [9.865, 0.57, 11.621], [4.386, 8.223, 7.775], [0.182, 1.915, 12.079], [6.209, 0.022, 7.694], [9.825, 0.608, 10.015], [0.701, 8.116, 7.516], [10.209, 9.089, 5.498], [0.69, 4.183, 10.665], [3.569, 3.701, 11.931], [6.171, 10.5, 6.064], [0.667, 1.459, 7.954], [8.253, 6.173, 10.631], [4.864, 4.477, 12.633], [4.114, 7.456, 10.296], [5.818, 1.536, 5.602], [7.659, 10.104, 5.488], [1.819, 3.884, 8.204], [4.148, 8.184, 6.152], [5.887, 1.155, 8.804], [1.2, 8.951, 6.212], [4.926, 4.071, 6.049], [9.696, 1.158, 8.544], [5.078, 9.391, 5.563], [9.686, 7.211, 12.529], [6.389, 4.253, 13.097], [1.77, 10.483, 6.224], [5.759, 2.565, 8.013], [4.066, 2.767, 18.417], [4.406, 2.82, 23.657], [0.406, 9.824, 22.069], [1.581, 4.559, 20.416], [4.06, 8.364, 16.595], [5.365, 9.921, 19.998], [7.072, 8.07, 22.554], [1.556, 9.988, 18.558], [4.408, 6.319, 23.656], [3.263, 1.071, 24.079], [6.653, 2.708, 18.256], [5.705, 8.068, 24.026], [5.056, 1.259, 16.156], [0.408, 6.322, 22.068], [5.656, 9.823, 22.07], [6.918, 4.206, 20.367], [0.453, 4.57, 24.023], [8.182, 2.82, 22.265], [8.184, 6.32, 22.263], [5.537, 9.827, 16.508], [6.796, 8.38, 20.426], [9.15, 9.754, 18.486], [4.26, 4.604, 20.13], [2.706, 4.457, 18.633], [1.509, 2.743, 18.483], [6.866, 6.294, 19.043], [8.512, 4.57, 24.076], [10.664, 6.313, 19.901], [5.653, 2.821, 22.07], [3.264, 8.071, 24.078], [1.527, 1.127, 20.493], [4.246, 8.148, 19.92], [0.403, 2.819, 22.066], [9.658, 2.819, 23.653], [3.262, 4.571, 24.081], [6.604, 9.987, 18.374], [5.704, 4.569, 24.026], [9.66, 9.819, 23.657], [9.146, 2.802, 18.444], [9.657, 6.319, 23.654], [0.456, 1.071, 24.026], [2.745, 1.137, 18.928], [1.821, 4.57, 22.553], [2.934, 9.821, 22.266], [10.59, 9.718, 19.946], [5.656, 6.32, 22.069], [9.48, 7.97, 20.203], [9.441, 2.229, 14.71], [6.797, 1.102, 20.386], [8.514, 1.072, 24.081], [4.408, 9.82, 23.655], [7.071, 1.07, 22.555], [6.113, 4.861, 17.061], [7.88, 8.127, 18.717], [7.96, 4.537, 18.576], [9.273, 6.558, 18.136], [2.931, 2.821, 22.268], [2.935, 6.319, 22.266], [5.451, 2.817, 20.012], [5.704, 1.072, 24.028], [1.82, 1.07, 22.551], [2.82, 8.387, 18.29], [0.331, 10.713, 16.186], [8.183, 9.821, 22.273], [1.823, 8.07, 22.552], [7.976, 0.785, 16.645], [8.514, 8.068, 24.08], [0.455, 8.072, 24.025], [7.07, 4.57, 22.552], [9.473, 4.669, 20.024], [8.108, 1.055, 18.738], [10.582, 2.854, 19.94], [7.105, 9.856, 13.053], [8.812, 4.099, 14.612], [5.16, 6.375, 20.034], [6.755, 3.783, 14.643], [1.054, 5.591, 15.293], [9.563, 1.043, 20.189], [0.005, 6.523, 16.548], [4.039, 10.126, 18.31], [5.259, 3.085, 16.688], [6.104, 9.557, 14.704], [5.662, 0.331, 12.169], [4.214, 1.122, 20.361], [1.095, 5.548, 18.174], [1.817, 7.749, 11.808], [8.808, 9.811, 14.347], [7.439, 5.561, 13.036], [9.326, 0.587, 15.465], [6.641, 7.906, 16.963], [1.568, 7.93, 20.156], [3.392, 3.978, 16.361], [2.83, 4.966, 14.732], [2.452, 3.973, 13.106], [9.144, 4.835, 16.376], [1.215, 7.778, 17.076], [5.173, 6.608, 16.567], [3.858, 6.284, 18.187]]}, "run_times": ["melt and quench of 2 cells with the learned potential PET-MAD, 64 runs (170 atoms): 2,104 to 5,144 s each on 4 vCPUs (AMD EPYC, Intel Xeon).", "r²SCAN relaxation, 128 runs (170 atoms): 124 to 938 s each on 16 vCPUs (AMD EPYC, Intel Xeon).", "HSE06 single point, 3 runs (170 atoms): 432 to 1,078 s each on 16 vCPUs (AMD EPYC, Intel Xeon)."]}